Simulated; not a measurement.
{"material": "amorphous Fe₅₄Co₃₄Zr₁₂", "nominal_atomic_percent": {"Co": 34.0, "Fe": 54.0, "Zr": 12.0}, "how_its_cells_were_made": "The learned potential PET-OMat-S 1.0 cooled 4 melts of about 100 atoms (starting temperature 1600 to 1800 K) at 13 to 14 K/ps, with its pressure corrected to DFT's, to 45% of their starting temperature, and then to 300 K in a few ps. VASP, in r²SCAN at one k-point, with collinear spin from a ferromagnetic start, then relaxed each glass's atoms and volume at 0 K. So fast a quench leaves more disorder than a real glass has, and the composition may really crystallise or unmix.", "cell": "Number 4 of 4. One cell's values scatter about the glass's.", "atoms_in_the_cell": {"Co": 34, "Fe": 54, "Zr": 12}, "structure": {"method": "A learned potential's quench, relaxed in r²SCAN by VASP.", "cubic_cell_side_angstrom": 10.885, "positions_angstrom": {"Co": [[7.37, 9.02, 5.25], [2.78, 8.31, 0.0], [5.76, 5.96, 1.64], [0.42, 9.47, 3.99], [9.01, 9.25, 3.69], [10.47, 9.54, 1.69], [7.43, 10.61, 6.94], [10.38, 0.62, 3.06], [3.43, 2.68, 0.62], [5.09, 8.99, 4.55], [2.7, 3.05, 3.02], [1.12, 6.99, 7.28], [5.27, 1.42, 7.02], [1.96, 1.87, 9.76], [10.81, 2.23, 6.7], [6.03, 0.35, 4.99], [4.14, 2.27, 5.01], [1.93, 3.51, 5.29], [7.83, 7.93, 7.18], [6.54, 5.07, 3.77], [8.21, 4.08, 9.85], [8.87, 4.7, 3.16], [4.22, 4.53, 4.35], [9.67, 6.18, 7.43], [3.16, 4.41, 9.68], [6.57, 7.92, 0.12], [10.36, 7.54, 0.25], [4.8, 9.24, 9.8], [1.39, 7.43, 4.86], [9.23, 3.69, 7.62], [5.21, 4.1, 10.85], [6.68, 5.71, 10.27], [6.7, 1.36, 2.34], [7.46, 5.47, 7.79]], "Fe": [[1.78, 5.3, 3.56], [6.58, 2.69, 4.24], [2.65, 5.73, 5.83], [3.43, 10.85, 8.45], [0.12, 5.53, 1.51], [3.77, 3.86, 6.95], [10.37, 1.35, 0.62], [6.81, 7.4, 3.25], [8.22, 0.57, 4.25], [9.01, 9.79, 10.59], [6.75, 2.76, 8.57], [10.39, 2.77, 9.52], [3.53, 8.07, 6.27], [8.29, 6.72, 5.05], [8.46, 6.03, 1.07], [0.3, 3.24, 2.74], [8.79, 2.36, 2.53], [9.87, 10.86, 5.88], [9.61, 3.75, 0.8], [7.87, 2.0, 6.33], [8.4, 7.12, 9.59], [4.2, 2.33, 9.06], [9.7, 2.54, 4.73], [6.66, 9.88, 2.97], [10.13, 8.12, 5.67], [2.54, 1.71, 6.99], [7.13, 3.89, 1.51], [5.81, 7.36, 8.56], [10.2, 5.41, 9.76], [8.52, 0.01, 1.75], [7.29, 9.28, 9.03], [3.69, 0.18, 0.07], [0.64, 0.75, 8.23], [1.98, 10.2, 2.06], [5.34, 4.78, 8.53], [1.14, 3.8, 0.1], [5.93, 0.45, 9.13], [5.39, 9.42, 7.15], [8.11, 4.39, 5.63], [5.98, 3.74, 6.32], [6.41, 10.37, 0.48], [2.82, 9.27, 4.1], [3.84, 10.81, 5.74], [2.9, 8.39, 8.57], [1.7, 1.51, 1.48], [9.8, 7.08, 3.1], [3.4, 6.16, 8.04], [1.52, 6.48, 10.05], [8.32, 8.42, 1.49], [4.36, 6.61, 10.33], [8.02, 1.84, 0.1], [3.78, 6.87, 3.87], [4.99, 3.35, 2.38], [5.62, 1.84, 0.3]], "Zr": [[5.66, 6.47, 5.95], [3.19, 5.29, 1.44], [4.57, 8.51, 1.77], [1.46, 9.7, 6.59], [8.91, 0.82, 8.65], [1.06, 10.13, 10.4], [10.68, 5.18, 5.18], [1.52, 1.1, 4.47], [1.47, 7.71, 2.14], [1.22, 4.27, 7.97], [4.26, 0.64, 2.8], [10.17, 8.61, 8.4]]}}, "density": {"method": "The volume that VASP's r²SCAN gave after the learned potential's quench.", "known_error": "Against 31 measured amorphous metals it was 3% high on average, and its root-mean-square error in a change was 9%.", "g_per_cm3": 7.87}}